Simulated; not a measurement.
{"formula": "ScZr2", "space_group": "Cmcm", "property": "plasma frequency and Fermi velocity", "method": {"name": "r²SCAN", "program": "The DFT code and BoltzTraP2 26.3.1", "known_error": "In our tests on 28 metals, its plasma frequencies missed the measured ones by 13% in the median and were mostly too high, most of all in the magnets Fe and FeSn, at 1.7 and 2.6 times the measured."}, "notes": ["BoltzTraP2 interpolated the bands from 1630 irreducible k-points. The sums over the Fermi surface are at 300 K, without spin–orbit coupling. The plasma frequency is Drude's, unscreened. All electrons are taken to have one mean free path λ, which isn't calculated. Correlations that make electrons heavier are left out."], "structure": {"cell": {"a": 9.845, "b": 5.637, "c": 5.123}, "sites": [["Sc", "4c", 0, 0.1702, 0.25], ["Zr", "8g", 0.1685, 0.6657, 0.25]], "relaxed_in": "r²SCAN", "starting_structure": "a calculated one from the Open Quantum Materials Database"}, "values": {"plasma_frequency_eV": 3.06, "rms_fermi_velocity_1e5_m_per_s": 3.24, "resistivity_times_mean_free_path_1e-16_ohm_m2": 18.3, "lowest_plasma_frequency_eV": 3.0, "highest_plasma_frequency_eV": 3.13, "resistivity_times_mean_free_path_along_best_axis_1e-16_ohm_m2": 17.9, "resistivity_times_mean_free_path_along_worst_axis_1e-16_ohm_m2": 18.6}, "ground_state": {"method": "r²SCAN", "program": "dft", "energy_above_hull_meV_per_atom": 8, "magnetic_order": "none"}, "notes_on_the_results": {"notes": ["The plasma frequency is 3.13 eV along a, 3.05 along b and 3.00 along c, with a root mean square of 3.06. On their own k-mesh, these sums have 0.81 states per eV and atom at the Fermi level.", "The resistivity times λ is 17.9 × 10⁻¹⁶ Ω m² along a, 18.3 along b and 18.6 along c, with a harmonic mean of 18.3."]}, "run_times": {"this_property": ["r²SCAN single point with band energies (6 atoms, 300 k-points, bands at 97 k-points): 16 s on 4 vCPUs (AMD EPYC).", "r²SCAN single point with band energies, 6 runs (6 atoms, 300 k-points): from 9 s (bands at 258 k-points) to 37 s (bands at 1,630 k-points) on 16 vCPUs, summing to 1.7 min.", "BoltzTraP2, band interpolation and Boltzmann transport, 4 runs (6 atoms, 9 bands): from 6 s (97 irreducible k-points) to 16 s (1,630 irreducible k-points) on 4 vCPUs (AMD EPYC), summing to 35 s.", "Together these used 31 vCPU-minutes."]}}